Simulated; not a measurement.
{"material": "perovskite BaZrO₃ with 1 Y for Zr and 1 Nb for Zr in 8 formula units, in the lowest arrangement found, stress-free", "wanted": "its permittivity, soft modes and gap, as a capacitor's dielectric", "series": ["perovskite BaMO₃ with 1 Y for M and 1 Nb for M in 8 formula units, in the lowest arrangement found, stress-free: M changes", "perovskite BaZrO₃ with 1 M for Zr and 1 Nb for Zr in 8 formula units, in the lowest arrangement found, stress-free: M changes", "perovskite BaZrO₃ with 1 Y for Zr and 1 M for Zr in 8 formula units, in the lowest arrangement found, stress-free: M changes", "perovskite BaZrO₃ with 1 Y for Zr in 8 formula units, made neutral, in the lowest arrangement found, stress-free: what makes it neutral changes", "perovskite AZrO₃ with 1 Y for Zr and 1 Nb for Zr in 8 formula units, in the lowest arrangement found, stress-free: A changes"], "method": "Plane-wave PAW DFT in VASP 6.6.1 (a patched build, r10 and r13), at 0 K and without spin, in a neutral periodic cell, Ba₈Zr₆YNbO₂₄. It has a cutoff of 600 eV, mostly the GW potentials, a correction for Pulay stress, and 8 k-points, moved a quarter of a step off Γ. The learned potential PET-MAD relaxed all 3 distinct arrangements of the added and missing atoms. It then searched for distortions from 40 shaken starts, and PBEsol relaxed its lowest minimum. As the cell repeats, its added Nb and Y atoms form endless rows of sites under 4 Å apart. Each functional relaxed the atoms and the lattice itself, and went on downhill wherever a vibration at Γ was unstable, alone or with a strain, whose stiffness was taken from the learned potential. So only distortions with this cell's period were tried. Force constants are by central differences: along all 117 directions in PBEsol, and along the soft and polar ones (23 in r²SCAN+rVV10 and 28 in the LDA) in the others, with PBEsol's between the rest. Optical permittivities and Born charges are by perturbation theory, which VASP doesn't have for meta-GGAs. So each permittivity that is labelled r²SCAN+rVV10 has that functional's structure and forces, but PBEsol's optical part and Born charges on that structure. For fields of 1 MV/cm, the atoms are relaxed at fixed strain under the field's forces on their zero-field Born charges, with the symmetry that the field leaves. Gaps are on a finer mesh through Γ. A hybrid's is for the r²SCAN+rVV10 structure, as PBEsol's gap there plus the hybrid's change from it on a coarse mesh. The dielectric-dependent hybrid is PBE0 with its share of exact exchange set to 1 over PBEsol's mean optical permittivity there. In the LDA the force constants and the relaxations in a field have a real-space grid twice as fine as the structure's, since the force on Zr is sensitive to it.", "definitions": "Permittivities are relative and at fixed strain, for one domain with classical ions at 0 K, and have no part from moving walls, hopping defects or carriers. a, b and c are the conventional axes of the ideal perovskite structure, as this cell deforms them. Where it shears them, values along a, b and c are along the three perpendicular directions that lie nearest to them. A mean is a third of the trace. A numerical range is for every force constant being 0.1 eV/Å² stiffer or softer, and a permittivity is given as over a value where a direction that carries a dipole is too flat to resolve. The permittivity between two fields is the change in electric displacement over the change in field, each applied to the relaxed cell. An axis's soft mode is the lowest transverse vibration that gives at least a tenth of the ions' permittivity along it, or else the one that gives most. Where several give about a tenth, a slight change in the forces can change which that is. A negative frequency is an imaginary one. A polar distortion is one that allows a polarisation which the ions on their ideal sites wouldn't, and may be only a dopant's off-centring. Shifts are from the nearest ideal sites, less the anions' mean shift. Their polarisation has no part from the electrons, and includes that of the atoms that move around a dopant or vacancy, which isn't ferroelectricity. Space groups hold within 0.012 Å, and coordinations are Hoppe's effective ones. A cell's framework is the bonds of the cations on Zr's sites, up to 1.3 times each one's mean length. The cell counts as its phase while it keeps most of the ideal framework's bonds, gains few others, and keeps roughly its shape, so it may be tilted, distorted, or rebuilt around a dopant.", "known_errors": ["Against measurements, where the first method is judged by marks that were set beforehand. In these checks alone, a cell with any polar distortion counts as having a 1/ε of 0, since none of the measured crystals is ferroelectric.", "1/ε of zirconates, hafnates, scandates and like perovskites at room temperature, in r²SCAN+rVV10, PBEsol and the LDA: 22 values are off by a mean 10%, 13% and 11%, or with signs −2.5%, −8% and −2.3% (mark 20%). That passes.", "1/ε between undoped oxides or their axes, in r²SCAN+rVV10, PBEsol and the LDA: 20 changes are off by 23%, 24% and 26% of their mean size (mark 50%); the sign is right in 20, 20 and 20 of 20 (mark 80%). That passes. Scored again afterwards, with each polar cell's own permittivity: 20 changes are off by 24%, 26% and 26% of their mean size; the sign is right in 20, 19 and 20 of 20.", "1/ε with doping or alloying, in rutile, perovskites and MgO, where Al in rutile has only a sign, in r²SCAN+rVV10, PBEsol and the LDA: 7 changes are off by 132%, 122% and 136% of their mean size (mark 50%); the sign is right in 8, 5 and 7 of 10 (mark 80%). That misses. Scored again afterwards, with each polar cell's own permittivity: 7 changes are off by 62%, 72% and 63% of their mean size; the sign is right in 8, 6 and 7 of 10.", "The permittivity in a field has no check against measurements for such oxides.", "Undoped oxides' soft modes at room temperature, in r²SCAN+rVV10, PBEsol and the LDA: 11 values are off by a mean 17%, 27% and 15%, or with signs −14%, −27% and −9% (mark 15%). That misses.", "Undoped oxides' lattice constants at room temperature, in r²SCAN+rVV10, PBEsol and the LDA: 12 values are off by a mean 0.2%, 0.3% and 1.2%, or with signs −0.2%, −0.3% and −1.2% (mark 0.5%). That passes.", "Undoped oxides' optical permittivity, which for the first method is PBEsol's on its structure, in r²SCAN+rVV10, PBEsol and the LDA: 7 values are off by a mean 15%, 16% and 15%, or with signs 15%, 16% and 15% (mark 10%). That misses.", "Undoped oxides' gaps, mostly optical ones, in HSE06, the dielectric-dependent hybrid, r²SCAN+rVV10, PBEsol and the LDA: 18 values are off by a mean 8%, 6%, 29%, 42% and 40%, or with signs −2.6%, 3.0%, −29%, −42% and −40% (mark 10%); 11 changes are off by 38%, 20%, 38%, 48% and 43% of their mean size (mark 50%); the sign is right in 10, 11, 10, 9 and 10 of 11 (mark 80%). That passes.", "A ferroelectric cell's permittivity is that of one frozen domain. So a dopant or strain that makes it more polar can lower it here, and yet raise it at room temperature, by bringing the Curie point nearer. No such permittivity has a check against measurements.", "A finer k-mesh moved a soft mode's force constant by up to 0.1 eV/Å² in rutile, anatase and SrTiO₃, which is about 3% of a permittivity of 100, and 30% of one of 1,000. Equivalent axes can differ by as much. Four cases were repeated whole on finer meshes, which moved their gaps by under 1%.", "In the first 63 repeats in Quantum ESPRESSO, with other potentials, PBEsol's 1/ε differed by a median 3%. Soft crystals differed more: KTaO₃'s permittivity was about 330 here and 2,500 there, and BaO's 109 and 75.", "A doped cell is one arrangement, and not an average over them. So the arrangement, and the cell's shape, can decide the sign of a change, and of a trend with the share.", "The learned potential slightly favours polar forms. Of the first 135 cells that were searched again from another seed, two ended lower, by 1 and 4 meV per formula unit. "], "static_permittivity_along_a_b_c": {"r²SCAN+rVV10": [119, 44.8, 119], "PBEsol": [147, 49.4, 147], "LDA": [84.5, 43.6, 84.5]}, "mean_static_permittivity": {"r²SCAN+rVV10": 94.4, "PBEsol": 115, "LDA": 70.9}, "optical_permittivity_along_a_b_c": {"PBEsol on the r²SCAN+rVV10 structure": [4.94, 4.97, 4.94], "PBEsol": [4.94, 5.0, 4.94], "LDA": [4.93, 5.0, 4.93]}, "along c (the most polarisable axis in PBEsol)": {"static_permittivity's_numerical_range": {"r²SCAN+rVV10": [107, 135], "PBEsol": [128, 175], "LDA": [78.6, 91.7]}, "permittivity_between_fields_of_±1_MV_per_cm": {"r²SCAN+rVV10": 79.6, "PBEsol": 92.0, "LDA": 73.4}, "polarisation_gained_in_each_field_uC_per_cm2": {"r²SCAN+rVV10": [6.96, 6.96], "PBEsol": [8.05, 8.05], "LDA": [6.41, 6.41]}, "energy_stored_in_each_field_J_per_cm3": {"r²SCAN+rVV10": [2.98, 2.98], "PBEsol": [3.36, 3.36], "LDA": [2.97, 2.97]}}, "soft_mode_along_a_b_c_per_cm": {"r²SCAN+rVV10": [66, 123, 66], "PBEsol": [60, 118, 60], "LDA": [84, 128, 84]}, "its_share_of_the_ions'_permittivity": {"r²SCAN+rVV10": [0.75, 0.33, 0.75], "PBEsol": [0.77, 0.41, 0.77], "LDA": [0.48, 0.42, 0.48]}, "the_cell's_lowest_and_highest_optical_vibration_per_cm": {"PBEsol": [40, 785]}, "gap_eV": {"r²SCAN+rVV10": 3.06, "PBEsol": 2.6, "LDA": 2.57, "HSE06": 4.1, "dielectric-dependent hybrid": 4.42}, "dielectric-dependent_hybrid's_share_of_exact_exchange": 0.202, "space_group": {"r²SCAN+rVV10": "P4/m", "PBEsol": "P4/m", "LDA": "P4/m"}, "a_b_c_A": {"r²SCAN+rVV10": [4.192, 4.212, 4.192], "PBEsol": [4.172, 4.204, 4.172], "LDA": [4.138, 4.175, 4.138]}, "angles_deg": {"r²SCAN+rVV10": [90.0, 90.0, 90.0], "PBEsol": [90.0, 90.0, 90.0], "LDA": [90.0, 90.0, 90.0]}, "volume_per_formula_unit_A3": {"r²SCAN+rVV10": 74.02, "PBEsol": 73.18, "LDA": 71.48}, "mean_polar_shift_of_Zr_along_a_b_c_A": {"r²SCAN+rVV10": [0.0, 0.0, 0.0], "PBEsol": [0.0, 0.0, 0.0], "LDA": [0.0, 0.0, 0.0]}, "mean_angle_at_the_anions_that_join_octahedra_deg": {"r²SCAN+rVV10": 173.5, "PBEsol": 171.6, "LDA": 170.8}, "what_explains_them_in_r²SCAN+rVV10": {"by_element": {"Ba": {"mean_bond_A": 2.944, "shortest_bond_A": 2.767, "coordination": 11.4, "largest_shift_A": 0.01, "mean_PBEsol_born_charge_along_a_b_c_e": [2.71, 2.82, 2.71]}, "Zr": {"mean_bond_A": 2.102, "shortest_bond_A": 2.042, "coordination": 6.0, "largest_shift_A": 0.0, "mean_PBEsol_born_charge_along_a_b_c_e": [6.09, 6.08, 6.09]}, "Nb": {"mean_bond_A": 2.002, "shortest_bond_A": 1.952, "coordination": 5.9, "largest_shift_A": 0.0, "mean_PBEsol_born_charge_along_a_b_c_e": [7.38, 6.84, 7.38]}, "Y": {"mean_bond_A": 2.21, "shortest_bond_A": 2.19, "coordination": 6.0, "largest_shift_A": 0.0, "mean_PBEsol_born_charge_along_a_b_c_e": [4.62, 4.73, 4.62]}, "O": {"largest_shift_A": 0.3, "mean_PBEsol_born_charge_along_a_b_c_e": [-2.92, -2.94, -2.92]}}, "framework's_bonds": {"ideal": 48, "lost": 0, "new": 0}, "valence_edge": {"over_the_mean_potential_at_the_oxygen_cores_eV": 121.75, "elements'_shares": {"O": 0.89, "Y": 0.08}}, "conduction_edge": {"over_the_mean_potential_at_the_oxygen_cores_eV": 124.82, "elements'_shares": {"Nb": 0.51, "Zr": 0.38, "O": 0.08}}}, "changes": {"from": "perovskite BaZrO₃, stress-free", "1000 over the mean static permittivity": {"r²SCAN+rVV10": -10.0, "PBEsol": -9.3, "LDA": -6.4, "methods_agree_on_the_sign": "yes"}, "the permittivity between fields of ±1 MV/cm along the most polarisable axis": {"r²SCAN+rVV10": 31.2, "PBEsol": 35.8, "LDA": 23.6, "methods_agree_on_the_sign": "yes"}, "the gap, in eV": {"r²SCAN+rVV10": -0.68, "PBEsol": -0.65, "LDA": -0.71, "HSE06": -0.65, "dielectric-dependent hybrid": -0.65, "methods_agree_on_the_sign": "yes"}}, "r²SCAN+rVV10_structure": {"cell_A": [[8.384, 0.0, 0.0], [0.0, 8.425, 0.0], [0.0, 0.0, 8.384]], "fractional_positions": {"Ba": "0.0003 0.9987 0.0010; 0.9990 0.9987 0.5003; 0.0003 0.5013 0.0010; 0.9990 0.5013 0.5003; 0.5010 0.9987 0.9997; 0.4997 0.9987 0.4990; 0.5010 0.5013 0.9997; 0.4997 0.5013 0.4990", "Zr": "0.2500 0.2500 0.2500; 0.2500 0.7500 0.2500; 0.7500 0.2500 0.2500; 0.7500 0.2500 0.7500; 0.7500 0.7500 0.2500; 0.7500 0.7500 0.7500", "Nb": "0.2500 0.2500 0.7500", "Y": "0.2500 0.7500 0.7500", "O": "0.2595 0.2500 0.9925; 0.0009 0.2500 0.2394; 0.2500 0.0028 0.2500; 0.2405 0.2500 0.5075; 0.0075 0.2500 0.7595; 0.2500 0.0183 0.7500; 0.2155 0.7500 0.0089; 0.9987 0.7500 0.2804; 0.2500 0.4972 0.2500; 0.2845 0.7500 0.4911; 0.9911 0.7500 0.7155; 0.2500 0.4817 0.7500; 0.7394 0.2500 0.9991; 0.4991 0.2500 0.2606; 0.7500 0.0007 0.2500; 0.7606 0.2500 0.5009; 0.4925 0.2500 0.7405; 0.7500 0.0028 0.7500; 0.7804 0.7500 0.0013; 0.5013 0.7500 0.2196; 0.7500 0.4993 0.2500; 0.7196 0.7500 0.4987; 0.5089 0.7500 0.7845; 0.7500 0.4972 0.7500"}}, "run_times": ["a search with the learned potential PET-MAD (40 atoms): 328 s on 16 vCPUs (AMD EPYC).", "PBEsol relaxation in VASP, 2 runs (40 atoms): 314 to 642 s each on 32 vCPUs (AMD EPYC).", "PBEsol forces on displaced atoms in VASP, 3 runs (40 atoms): 1,552 to 1,921 s each on 32 vCPUs (AMD EPYC).", "r²SCAN+rVV10 relaxation in VASP, 2 runs (40 atoms): 1,371 to 1,755 s each on 32 vCPUs (Intel Xeon).", "PBEsol permittivity and Born charges by perturbation theory in VASP, 2 runs (40 atoms): 1,953 to 2,118 s each on 32 vCPUs (AMD EPYC).", "r²SCAN+rVV10 forces on displaced atoms in VASP, 3 runs (40 atoms): 1,413 to 1,878 s each on 32 vCPUs (AMD EPYC, Intel Xeon).", "LDA relaxation in VASP (40 atoms): 328 s on 32 vCPUs (Intel Xeon).", "LDA forces on displaced atoms in VASP, 3 runs (40 atoms): 567 to 3,468 s each on 32 vCPUs (AMD EPYC, Intel Xeon).", "r²SCAN+rVV10 relaxation under constant forces in VASP, 2 runs (40 atoms): 1,639 to 1,818 s each on 32 vCPUs (AMD EPYC, Intel Xeon).", "r²SCAN+rVV10 levels on a fine mesh in VASP (40 atoms): 836 s on 32 vCPUs (AMD EPYC).", "PBEsol relaxation under constant forces in VASP (40 atoms): 797 s on 32 vCPUs (AMD EPYC).", "PBEsol levels on a fine mesh in VASP, 2 runs (40 atoms): 713 to 758 s each on 32 vCPUs (AMD EPYC, Intel Xeon).", "LDA permittivity and Born charges by perturbation theory in VASP (40 atoms): 1,682 s on 32 vCPUs (Intel Xeon).", "LDA relaxation under constant forces in VASP (40 atoms): 593 s on 32 vCPUs (Intel Xeon).", "LDA levels on a fine mesh in VASP (40 atoms): 841 s on 32 vCPUs (AMD EPYC).", "HSE06 single point in VASP (40 atoms): 1,025 s on 32 vCPUs (AMD EPYC).", "dielectric-dependent hybrid single point in VASP (40 atoms): 821 s on 32 vCPUs (Intel Xeon)."]}